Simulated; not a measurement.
{"formula": "K4NaCuAs2", "space_group": "P6_3/mmc", "property": "relaxed structure and formation energy", "method": {"name": "r²SCAN+rVV10", "program": "dft"}, "notes": ["A learned potential took the relaxation's first steps, and DFT finished it. No distortion of lower symmetry was looked for, except any that an order of spins or orbitals brings, so the crystal may be unstable against one.", "The hull is built from a list of measured and predicted phases of these elements, in the same method. Most of those were relaxed by a learned potential and then loosely by DFT, which in a few left the potential's cell as it was.", "In our tests the cohesive energies of 22 transition metals missed by 0.4 eV per atom on average, and a compound carries its elements' errors in proportion.", "A label such as K1 counts that element's sites, in the structure's order.", "The formation energy is relative to bcc K, bcc Na, fcc Cu and grey As.", "Our list of phases has no other structure of this formula, so none was compared."], "caution": "Some of these results are doubtful; see the notes after them.", "structure": {"cell": {"a": 5.584, "c": 18.581}, "sites": [["K", "4e", 0, 0, 0.1528], ["K", "4f", "1/3", "2/3", 0.0518], ["Na", "2c", "1/3", "2/3", 0.25], ["Cu", "2d", "1/3", "2/3", 0.75], ["As", "4f", "1/3", "2/3", 0.627]], "relaxed_in": "r²SCAN+rVV10", "before_relaxation": {"source": "a calculated one, made by putting other elements into a structure from the Materials Project or the Crystallography Open Database and relaxing it with the learned potential PET-OMat", "space_group": "P6_3/mmc", "cell": {"a": 5.675, "c": 18.863}, "sites": [["K", "4e", 0, 0, 0.1518], ["K", "4f", "1/3", "2/3", 0.052], ["Na", "2c", "1/3", "2/3", 0.25], ["Cu", "2d", "1/3", "2/3", 0.75], ["As", "4f", "1/3", "2/3", 0.6268]]}}, "values": {"formation_energy_eV_per_atom": -0.418, "energy_above_hull_meV_per_atom": 63, "cohesive_energy_eV_per_atom": 2.3, "band_gap_eV": 0.56, "gap_is_direct": false, "least_direct_gap_eV": 0.63, "density_g_per_cm3": 2.6, "volume_Å3_per_atom": 31.36, "magnetic_order": "none", "dimensions_of_bonding": 3, "is_polar": false, "nearest_neighbours_Å": {"Cu–As": 2.29, "Na–Cu": 3.22, "K–As": 3.26}, "neighbours": {"K1": "3 As at 3.26 Å, 1 K at 3.61 Å, 3 Na at 3.70 Å and 3 Cu at 3.70 Å", "K2": "4 As (1 at 3.32 and 3 at 3.51 Å) and 1 Na at 3.68 Å [KAs₄ tetrahedron, angles 105 to 113°]", "Na": "3 Cu at 3.22 Å and 8 K (2 at 3.68 and 6 at 3.70 Å)", "Cu": "2 As at 2.29 Å (180° apart) and 3 Na at 3.22 Å", "As": "1 Cu at 2.29 Å and 7 K (3 at 3.26, 1 at 3.32 and 3 at 3.51 Å) [AsCuK₇ cube]"}, "lowest_mixture_of_other_formulas": [{"formula": "K2CuAs", "space_group": "Cmcm", "share_of_atoms": 0.5, "formation_energy_eV_per_atom": -0.445, "structure_is_from": "the Materials Project"}, {"formula": "K2NaAs", "space_group": "P6_3/mmc", "share_of_atoms": 0.5, "formation_energy_eV_per_atom": -0.517, "structure_is_from": "the Materials Project"}], "energy_above_that_mixture_meV_per_atom": 63}, "notes_on_the_results": {"notes": ["With a gap as narrow as this crystal's, r²SCAN+rVV10 can put the wrong valley lowest, as it does in Ge.", "No moments survive from a start with parallel spins.", "The band gap is indirect, from M to Γ. The least direct gap lies at Γ.", "At its size, the gap in r²SCAN+rVV10 is typically 20 to 40% too narrow, by our tests, and can be under half the real one."], "on_the_method": {"known_error": "On compounds with a large volume per atom in our tests, it missed measured formation enthalpies by 0.06 eV per atom and volumes by 1.7% on average. Its competing phases and elements may have used any of our builds. Put on one zero, their energies agreed within 0.13 meV per atom in nine of ten, but about one magnetic run in fifty ended in another state."}}, "run_times": {"relaxation_and_ground_state": ["The learned potential PET-MAD, first guess at the structure, which DFT may not use (16 atoms): 25 s on 4 vCPUs (Intel Xeon).", "r²SCAN+rVV10 single point, 3 runs (16 atoms): from 26 s (32 k-points, spin-polarised) to 46 s (98 k-points) on 4 vCPUs (Intel Xeon), summing to 1.8 min.", "r²SCAN+rVV10 relaxation (16 atoms, 50 k-points, 5 steps): 13 s on 16 vCPUs (Intel Xeon).", "r²SCAN+rVV10 single point with band energies (16 atoms, 72 k-points, bands at 47 k-points): 27 s on 16 vCPUs (Intel Xeon).", "r²SCAN+rVV10 single point with band energies (16 atoms, 72 k-points, bands at 8 k-points): 25 s on 4 vCPUs (Intel Xeon).", "Together these used 21 vCPU-minutes."]}}